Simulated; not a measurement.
{"formula": "Ba5V3O12F", "space_group": "P6_3/m", "property": "large polarons", "method": {"name": "r²SCAN, by Fröhlich's model and Feynman's solution of it, from the band masses, the Born charges and the vibrations at Γ", "program": "dft", "known_error": "In our tests on six simple semiconductors and halides, the electrons' coupling lay within 20% of the value that follows from measurements in five (listed by Devreese, arXiv:cond-mat/0004497) and was half of it in CuCl (whose measured phonon we took from memory), and holes, edges of d or f bands and compounds of Pb, Bi or Po weren't tested."}, "notes": ["Masses are in electron masses, at the polar phonons' energy from each band edge, and α is the Fröhlich coupling. The model leaves out short-range forces, which can trap a carrier whatever its α.", "The remaining notes are on the crystal's structure and ground state.", "In our tests on thirteen oxides of pentavalent V, the gap in r²SCAN was from 13% narrower than the measured one to 30% wider, and more often wider."], "structure": {"cell": {"a": 10.448, "c": 7.871}, "sites": [["Ba", "4f", "1/3", "2/3", 0.0006], ["Ba", "6h", 0.0151, 0.2552, 0.25], ["V", "6h", 0.4015, 0.3677, 0.25], ["O", "6h", 0.1549, 0.6739, 0.25], ["O", "6h", 0.5339, 0.1249, 0.25], ["O", "12i", 0.0918, 0.3466, 0.5765], ["F", "2a", 0, 0, 0.25]], "relaxed_in": "r²SCAN", "starting_structure": "a calculated one from the Materials Cloud three-dimensional crystals database, as copied in the data set Massive Atomic Diversity"}, "values": {"electron_frohlich_coupling": null, "electron_polaron_binding_meV": null, "electron_polaron_mass_m_e": null, "hole_frohlich_coupling": null, "hole_polaron_binding_meV": null, "hole_polaron_mass_m_e": null, "mean_longitudinal_polar_phonon_meV": 40}, "ground_state": {"method": "r²SCAN", "program": "dft", "energy_above_hull_meV_per_atom": 0, "magnetic_order": "none"}, "notes_on_the_results": {"notes": ["ε∞ is 3.25 and ε₀ is 10.4, and 1/ε∞ − 1/ε₀, as a mean over directions, is 0.212. The longitudinal polar modes that screen most lie between 22 and 111 meV. One mean stands for them only roughly.", "Electrons, at H: the conductivity mass is 12, and α uses ⟨√m⟩² = 17, over 2 bands. Summed over the polar modes, α is 16.92, and with a mean phonon of 40 meV the length √(ħ/2mω) is 2.4 Å. The polaron is bound by 1330 meV, and its mass is 130000. With the band's anisotropy, the coupling is taken to add to the polaron's mass as α = 27.33 would in a round band. The bands' mixing, which is left out, would make the polaron heavier. By direction and band, the masses run from about 3.3 to 69 or more, so one mass stands for them only roughly. The polaron's binding and mass are unsure, since so strongly coupled a carrier may well trap itself and hop, which a large polaron's model doesn't describe. None of these numbers for the electrons counts as a value, since in r²SCAN another valley at Γ, or a flat stretch of the band, lies within 0.05 eV of their edge, and the model leaves that out.", "Holes, at Γ: the conductivity mass is 3.5, and α uses ⟨√m⟩² = 14, over 4 bands. Summed over the polar modes, α is 15.59, and with a mean phonon of 40 meV the length √(ħ/2mω) is 2.6 Å. The polaron is bound by 1140 meV, and its mass is 890. With the band's anisotropy, the coupling is taken to add to the polaron's mass as α = 11.71 would in a round band. The bands' mixing, which is left out, would make the polaron heavier. By direction and band, the masses run from about 2.7 to 48 or more, so one mass stands for them only roughly. The polaron's binding and mass are unsure, since so strongly coupled a carrier may well trap itself and hop, which a large polaron's model doesn't describe. None of these numbers for the holes counts as a value, since in some directions their band turns back short of the energy at which its mass is fitted, which can make the conductivity mass several times too light, and since in r²SCAN another valley at M, or a flat stretch of the band, lies within 0.05 eV of their edge, and the model leaves that out."]}, "run_times": {"this_property": ["r²SCAN DFPT Γ-point phonons, permittivity and Born charges with their ground state (42 atoms, 3×3×3 k-mesh, further k-points of its own for the field's response): 3.0 min on 16 vCPUs (AMD EPYC).", "r²SCAN single point with band energies, 8 runs (42 atoms, 3×3×3 k-mesh): from 7 s (bands at 1 k-point) to 43 s (bands at 71 k-points) on 16 vCPUs (AMD EPYC), summing to 2.2 min.", "Together these used 83 vCPU-minutes."]}}